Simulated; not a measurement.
{"formula": "Li3Zn2PtO6", "space_group": "C2/m", "property": "band gap", "method": {"name": "HSE06, without phonons or spin–orbit coupling", "program": "dft", "known_error": "In our tests HSE06 and r²SCAN disagreed on which magnets are half-metals, as on Co₂MnSi and Co₂FeSi, and we have no test of one spin's gap against measurement."}, "notes": ["HSE06 exaggerates a metal's splitting of the spins, and can make a half-metal of one that really has no such gap, or no moments.", "The calculation keeps the crystal's symmetry, so it could miss a gap that needs orbitals or charges to order, or atoms to pair.", "Spin–orbit coupling, which is left out, can open a gap in a partly filled 4d or 5d shell.", "The remaining notes are on the crystal's structure and ground state.", "Without a U, r²SCAN can turn an insulating oxide or halide with moments into a metal.", "r²SCAN can give a metal moments that are too large, or that the real one lacks, and can choose the wrong order."], "values": {"band_gap_eV": 0.0, "gap_of_one_spin_eV": 4.13, "sizes_of_the_largest_moments_within_atomic_spheres_μB": {"Pt": 0.34, "O": 0.1}}, "structure": {"cell": {"a": 5.222, "b": 9.022, "c": 5.082, "beta": 110.36}, "sites": [["Li", "2a", 0, 0, 0], ["Li", "4g", 0, 0.3349, 0], ["Zn", "4h", 0, 0.1672, 0.5], ["Pt", "2d", 0, 0.5, 0.5], ["O", "4i", 0.2603, 0, 0.7315], ["O", "8j", 0.2372, 0.341, 0.736]], "relaxed_in": "r²SCAN", "starting_structure": "a calculated one from the Alexandria database"}, "ground_state": {"method": "r²SCAN", "program": "dft", "energy_above_hull_meV_per_atom": 19, "band_gap_eV": 0.0, "band_gap_with_spin_orbit_eV": 0.0, "magnetic_order": "ferromagnetic"}, "notes_on_the_results": {"notes": ["It is a half-metal in HSE06: the majority spin has a gap of 4.13 eV, with the Fermi level about 0.3 eV above the gap's lower edge.", "In r²SCAN it isn't a half-metal.", "The remaining notes are on the crystal's structure and ground state.", "The ground state's Fermi level lies about 0.4 eV below a gap of about 2.5 eV, with 1 hole between them for every 12 atoms.", "Spin–orbit coupling takes the ground state's density of states at the Fermi level from 0.41 to 0.54 per eV per atom.", "Spin–orbit coupling takes the ground state's largest spin moment from 0.25 to 0.17 μB."]}, "run_times": {"this_property": ["HSE06 single point with band energies (12 atoms, 150 k-points, bands at 15 k-points, spin-polarised): 97 s on 16 vCPUs (Intel Xeon).", "PBEsol+U single point (12 atoms, 3×3×3 k-mesh, spin-polarised): 6 s on 4 vCPUs (Intel Xeon).", "HSE06 single point (12 atoms, 150 k-points, spin-polarised): 60 s on 16 vCPUs (Intel Xeon).", "Together these used 42 vCPU-minutes."]}}